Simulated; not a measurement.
{"defect": "a vacancy of O", "passivant": "F", "place": "6.1 Å into the amorphous HfO₂ from interface 1, monolayer MoS₂ under amorphous HfO₂", "stack": "amorphous HfO₂ on monolayer MoS₂", "series": ["the passivants of one O vacancy (at O159, a vacancy of O) in a stack of amorphous HfO₂ on monolayer MoS₂, by the passivant", "F at the O vacancy of amorphous HfO₂ in a stack of amorphous HfO₂ on monolayer MoS₂, by its depth at interface 1, monolayer MoS₂ under amorphous HfO₂"], "model": "The clean cell has 198 atoms and is 12.7 × 11.0 Å in the plane. It repeats 6 Å of monolayer MoS₂ and 13 Å of amorphous HfO₂, with no vacuum. The periodic stack alternates unstrained monolayer MoS₂ with amorphous HfO₂, whose outermost O atoms are 11 Å apart, across van der Waals gaps. One S atom has a weak bond of 2.9 Å to an exposed Hf. The oxide's faces have 2.9 hydroxyl groups per nm². The oxide was melted and quenched alone, between flat walls, on the learned potential NEP89, and then annealed on the learned potential PET-MAD, while a restraint kept the film from polarising along the normal. This one was chosen from 8 that r²SCAN+rVV10 relaxed, by their energies, gaps, built-in fields and odd coordinations. r²SCAN+rVV10 aged it by keeping whichever of 252 local disturbances lowered it without ordering the glass further, and relaxed its atoms and its period. It is one model of many possible local structures.", "method": "Plane-wave PAW DFT in our DFT code, with waves that fade out about a cutoff of 510 eV and end at 561, the one k-point (¼, ¼, ¼) and 0.01 eV of Gaussian smearing. The meta-GGA r²SCAN and the screened hybrid HSE06 each relaxed all the atoms, at a fixed lattice. In this stack r²SCAN has rVV10 and HSE06 has D3(BJ), and the others have no dispersion. In the model that corrects for periodic images, the sheet has its bulk crystal's permittivities over one layer's spacing, and a further 0.6 Å of vacuum, with smoothed edges, parts it from the insulator on each side. That width was fitted to the far atoms' potentials in 58 charged states of such stacks with glasses, and in five with h-BN. The learned potential PET-MAD, which knows no charge, relaxed 36 starts of the bare defect and 44 with the passivant, and proposed their forms. Rough neutral single points, and then the relaxed states' orbitals, suggested which charges could be stable with the Fermi level between about -0.9 and 3.7 eV on HSE06's scale below. No charge past ±4 was tried, nor past ±2 in a cell that differs from the clean one only by an O atom or an added H. r²SCAN relaxed the likeliest forms, and any that were built by rule, with the charge +2 or 0 when bare and +1 or 0 with the passivant. In each charge that the bare defect or the passivated one held, it also relaxed any new form among the lowest two that another learned potential found from those forms and 32 or more distortions. For the bare and the passivated defect that search had two rounds, whose starts and forms are counted together, repeats included. The second had more and other distortions, and handed up to twice as many forms to r²SCAN. HSE06 relaxed the lowest of them, and further starts. Each charge's lowest state was then solved again with a free spin and a search for lower electronic states. A charge counts only if it stays at the defect, and its periodic images are removed by this study's own solution of Komsa and Pasquarello's model for layered dielectrics. The single points are only of the charges that HSE06 holds. So small a cell can't show a shallow level. A layer's band edges are calculated apart, in the same functional on a k-mesh, and lined up by the potential at its inner atoms. They are the bulk material's, and lack a thin layer's confinement, though a monolayer's are those of the lone sheet. A crystal's have r²SCAN's shift from spin–orbit coupling, which nothing else has, and a glass's lie in the tails of its bands. No energy has vibrations or temperature.", "known_errors": "Against 10 measured activation energies of H₂'s reaction with dangling bonds and of the H's loss, with zero-point terms, HSE06 was 0.35 eV off on average (16% of their size). That missed our marks, but beat predicting no change between like cases. The others' mean misses were: HISS 0.36 eV (17%), r²SCAN 0.39 eV (18%). At the Si and Ge of a channel, its barriers counted from H₂ in the gas were on average 0.33 eV too low (21%), and its energies to free an H atom 0.48 eV too high (18%). Some of the measured barriers count from H₂ dissolved in the oxide, which could move that first error by 0.1 eV (6%) either way. Those are all in Si, SiGe, SiC or SiO₂, and no other material's, passivant's or step's energy was checked. r²SCAN's anharmonic X–H stretches were on average 2.6% from 12 measured ones, some of them on free surfaces. That failed our check, as it did no better between like cases than predicting no change. Against 10 measured levels of dangling bonds at Si and SiC under SiO₂, HSE06 was 0.58 eV off on average (28% of the gap). That failed our check, as it did no better between like cases than predicting no change. On Si its +1/0 levels were on average 0.31 eV too low (28%), and its 0/−1 levels 0.13 eV too high (12%). On SiC those of a C adatom over a second-layer C, which may not be the measured centre, were 2.01 eV too high (62%). Against 46 measured levels of main-group defects in bulk crystals, placed in the middle of such stacks' channels, HSE06 gave a value for 43, and was 0.13 eV off on average (7% of the gap). That missed our marks, but beat predicting no change between like cases. Against 24 measured levels of transition metals placed likewise, HSE06 was 0.18 eV off on average (13% of the gap). That passed our check. Against 9 measured levels in insulators, which are less surely assigned, HSE06 gave a value for 7, and was 0.54 eV off on average (8% of the insulator's calculated gap), mostly too low. That missed our marks, but beat predicting no change between like cases. Against 36 measured valence offsets at insulators, HSE06 was 0.73 eV off on average (36% of their size), mostly too low. That missed our marks, but beat predicting no change between like cases. HSE06's isotropic hyperfine couplings were a median of 22% from 9 measured ones. That missed our marks, but beat predicting no change between like cases. A 4×4 k-mesh moved r²SCAN's formation energies of seven defects by up to 0.03 eV (about 1%) in a stack on Si that is 12 Å wide, and a Si vacancy's by 0.18 eV (about 5%) in one of 11 Å. The search for forms had one round unless the method says two, and it can miss a lower one, above all in a glass. After one round, a harder search put some charge over 0.1 eV lower in r²SCAN in 18 of 70 random defects, by 0.55 eV on average (19% of those formation energies) and up to 1.3. After two, a third round did so in 8 of 50 others, by 0.47 eV on average (23% of those formation energies) and up to 1.0. A state with fewer than two unpaired electrons had our DFT code's light search for lower electronic states, and its standard one lowered none of 180 such states. In 139 defects, VASP's r²SCAN levels on the same structures differed by 0.02 eV on average (0.8% of the first layer's HSE06 gap). In 73 cases drawn at random, a wider search from another seed found a passivated form over 0.1 eV lower in r²SCAN for 21, by up to 3.44 eV (74% of its binding energy). In 69 cases, VASP's r²SCAN binding energy on the same structures differed by 0.03 eV on average (0.5%).", "notes": ["The lone interstitial: In HSE06's charge −1 it brings the new bonds Hf56–F199, Hf83–F199, Hf91–O153 and Hf93–O130.", "Bare: In charge +2 the atoms ended in different forms in HSE06 and r²SCAN, so part of their difference is one of structure.", "Bare: In HSE06's charge +2 the stack has rebonded well beyond the defect, and an atom over 5 Å away has moved by over 1 Å. Its energy and levels include that rearrangement.", "Bare: No vacancy was annealed. An ionic glass can close up around an ionised one, so charge +2 may reach lower forms, which would raise its levels. In two bulk cells of amorphous IGZO, anneals gained 0.5 to 0.9 eV, though much of that may have been the glass's own ageing.", "Bare: None of the other charges that were tried gave HSE06 a deep level in that range. This cell can't show a shallow level.", "Bare: The defect may have further levels in its own layer's wider gap, since a charge whose orbital lies in the bands of monolayer MoS₂ can't be kept on it here.", "With the passivant: Other charges were tried only in r²SCAN, which gave none that HSE06 took up. This cell can't show a shallow level.", "With the passivant: The defect may have further levels in its own layer's wider gap, since a charge whose orbital lies in the bands of monolayer MoS₂ can't be kept on it here.", "Bare: In HSE06's charge +2 the atoms that have moved or rebonded reach nearly or right across the cell, so that form may need its own periodic images. "], "conventions": "Edges, levels and orbitals count from each functional's own valence edge of monolayer MoS₂, where that layer comes nearest to the bare defect, though a lone interstitial inside that layer counts from the edge at its own place. A built-in field makes that edge vary with depth, which moves any energy that changes the charge. A binding energy is what it takes to remove the passivant, and a reaction energy is negative where passivation gives energy off. An energy at an edge or at mid-gap has the Fermi level there in monolayer MoS₂, and each defect in its lowest held charge. Atoms keep their numbers in the clean stack, added ones follow those, and z runs across the layers. Each near atom is at its periodic image nearest the defect, so a bond may cross the cell's edge. An IAO charge is an atom's charge in our DFT code's intrinsic atomic orbitals.", "band_edges_eV": {"HSE06": {"monolayer MoS₂": {"valence": 0.0, "conduction": 2.12}, "amorphous HfO₂": {"valence": -0.86, "conduction": 4.69}}, "HISS": {"monolayer MoS₂": {"valence": 0.0, "conduction": 2.14}, "amorphous HfO₂": {"valence": -1.29, "conduction": 5.07}}, "TASK": {"monolayer MoS₂": {"valence": 0.0, "conduction": 1.76}, "amorphous HfO₂": {"valence": -0.39, "conduction": 4.93}}, "r²SCAN": {"monolayer MoS₂": {"valence": 0.0, "conduction": 1.73}, "amorphous HfO₂": {"valence": -0.46, "conduction": 3.96}}}, "binding_energy_eV": {"against a free F atom": {"at the valence edge": {"HSE06": 3.8, "HISS": 3.69, "r²SCAN": 4.6}, "at mid-gap": {"HSE06": 4.86, "HISS": 4.76, "r²SCAN": 5.46}, "at the conduction edge": {"HSE06": 5.92, "HISS": 5.83, "r²SCAN": 6.33}}, "against interstitial F, as found at one place 5.1 Å into the amorphous HfO₂": {"at the valence edge, where HSE06 gives that the charge −1": {"HSE06": 2.53, "r²SCAN": 2.59}, "at mid-gap, where HSE06 gives that the charge −1": {"HSE06": 2.53, "r²SCAN": 2.59}, "at the conduction edge, where HSE06 gives that the charge −1": {"HSE06": 2.53, "r²SCAN": 2.59}}}, "reaction_energy_at_mid-gap_eV": {"exchanging atoms with F₂ molecules": {"HSE06": -4.09, "HISS": -4.11, "r²SCAN": -4.6}, "from HF, giving off 1/2 H₂": {"HSE06": -1.18, "HISS": -1.07, "r²SCAN": -1.78}}, "effect on the gap of monolayer MoS₂": {"bare, it has the charge +2 across the gap, as a fixed charge or an ionised donor; with the passivant, it has the charge +1 across the gap, as a fixed charge or an ionised donor": ["HSE06", "HISS", "r²SCAN"]}, "lowest_held_charges_as_the_Fermi_level_rises_through_that_gap": {"bare": {"HSE06": ["+2"], "HISS": ["+2"], "TASK": ["+2"], "r²SCAN": ["+2"]}, "passivated": {"HSE06": ["+1"], "HISS": ["+1"], "r²SCAN": ["+1"]}}, "charge_transition_levels_eV": {"bare": "No deep level was found.", "passivated": "No deep level was found."}, "agreement_of_the_functionals": {"spread_of_the_binding_energy_at_mid-gap": "0.70 eV, or 14% of HSE06's binding energy", "all_give_the_reaction_with_the_elements_one_sign": true, "all_give_one_effect_on_the_gap": true}, "bare_at_mid-gap_in_HSE06": [{"charge": "+2", "net_spin_moment_mu_B": 0, "atoms": [{"atom": "Hf88", "bonds_angstrom": {"O120": 2.049, "O176": 2.081, "O180": 2.097, "O100": 2.12, "O110": 2.17, "O104": 2.227}, "iao_charge": 1.6, "iao_charge_in_the_clean_stack": 1.54}, {"atom": "Hf52", "bonds_angstrom": {"O95": 2.037, "O108": 2.087, "O174": 2.092, "O143": 2.133, "O168": 2.137, "O186": 2.14}, "iao_charge": 1.57, "iao_charge_in_the_clean_stack": 1.61}, {"atom": "Hf71", "bonds_angstrom": {"O150": 2.042, "O185": 2.088, "O151": 2.094, "O179": 2.099, "O111": 2.117, "O104": 2.126}, "iao_charge": 1.55, "iao_charge_in_the_clean_stack": 1.58}, {"atom": "Hf49", "bonds_angstrom": {"O131": 2.008, "O96": 2.052, "O115": 2.124, "O109": 2.141, "O152": 2.141, "O134": 2.171}, "iao_charge": 1.61, "iao_charge_in_the_clean_stack": 1.61}, {"atom": "O189", "bonds_angstrom": {"H196": 0.96, "Hf82": 2.128, "Hf81": 2.138}, "bond_angles_degrees": [99.8, 110.0, 125.2], "iao_charge": -0.76, "iao_charge_in_the_clean_stack": -0.79}, {"atom": "Hf59", "bonds_angstrom": {"O99": 1.956, "O120": 2.045, "O167": 2.066, "O113": 2.093, "O132": 2.139, "O155": 2.34}, "iao_charge": 1.56, "iao_charge_in_the_clean_stack": 1.55}, {"atom": "O180", "bonds_angstrom": {"Hf88": 2.097, "Hf93": 2.133, "Hf56": 2.146, "Hf84": 2.418}, "bond_angles_degrees": [89.1, 99.5, 100.0, 107.3, 108.8, 147.0], "iao_charge": -0.78, "iao_charge_in_the_clean_stack": -0.82}, {"atom": "Hf65", "bonds_angstrom": {"O107": 2.022, "O117": 2.058, "O171": 2.119, "O123": 2.148, "O174": 2.161, "O186": 2.177, "O151": 2.345}, "iao_charge": 1.55, "iao_charge_in_the_clean_stack": 1.53}], "distances_across_the_defect_angstrom": {"Hf88–Hf71": 3.63, "Hf88–Hf52": 4.86, "Hf52–Hf71": 4.91}, "new_bonds_angstrom": {"Hf52–O143": 2.13, "Hf71–O104": 2.13, "Hf71–O111": 2.12, "Hf80–O147": 2.24, "Hf84–O180": 2.42, "Hf86–O106": 2.69, "Hf93–O130": 2.3}, "broken_bonds_angstrom": {"Hf49–O189": 3.44, "Hf59–O180": 3.53, "Hf65–O182": 3.19, "Hf71–O107": 3.5, "Hf71–O186": 3.18, "Hf79–O120": 3.21, "Hf81–O96": 2.86, "Hf82–O136": 3.57}, "largest_move_of_a_host_atom_angstrom": {"within 5 Å": 1.06, "beyond": 1.26}, "included_correction_for_periodic_images_eV": 0.16}], "passivated_in_HSE06": [{"charge": "+1", "net_spin_moment_mu_B": 0, "atoms": [{"atom": "F199", "bonds_angstrom": {"Hf88": 2.102, "Hf71": 2.157}, "bond_angles_degrees": [130.0], "iao_charge": -0.49}], "new_bonds_angstrom": {"Hf52–O143": 2.11, "Hf71–F199": 2.16, "Hf88–F199": 2.1}, "largest_move_of_a_host_atom_angstrom": {"within 5 Å": 0.55, "beyond": 0.28}, "included_correction_for_periodic_images_eV": 0.04, "near_atoms_angstrom": {"F199": [0.0, 0.0, 0.0], "Hf88": [1.89, -0.1, -0.92], "Hf71": [-0.51, 0.29, 2.08], "O186": [-2.33, -0.18, 1.07], "O104": [1.8, -1.82, 0.58], "O110": [0.84, -1.65, -1.91], "O179": [0.9, 1.73, 1.82], "O107": [-1.31, 2.27, 0.71], "O100": [1.34, 1.93, -1.38], "O168": [-1.41, 1.16, -2.19], "Hf52": [-2.67, -0.28, -1.23], "Hf58": [-0.53, 2.72, -1.16], "O176": [3.1, 0.45, 0.63], "O185": [-0.32, -1.71, 2.69], "O130": [-0.54, -3.57, 0.56], "O120": [2.39, 0.16, -2.93], "O151": [-1.75, 1.56, 3.06]}}], "charges_tried_and_not_held_with_the_passivant": {"r²SCAN": {"0": "an electron lay in the stack's own empty states, wholly or in part"}}, "run_times": ["r²SCAN relaxation in our DFT code, 19 runs (197 to 199 atoms): 98 to 1,332 s each on 16 vCPUs (AMD EPYC, Intel Xeon).", "search of the defect's forms with the learned potential PET-MAD, 6 runs (197 to 199 atoms): 119 to 420 s each on 16 vCPUs (AMD EPYC).", "r²SCAN single point with a search for lower states in our DFT code, 3 runs (197 to 199 atoms): 414 to 899 s each on 16 vCPUs (AMD EPYC, Intel Xeon).", "r²SCAN rough single points on the proposed forms in our DFT code, 10 runs (197 to 199 atoms): 38 to 222 s each on 16 vCPUs (AMD EPYC, AMD EPYC 9755, Intel Xeon).", "relaxations with a learned potential, and not DFT, 6 runs (197 to 199 atoms): 4 to 17 s each on one shared H100.", "HSE06 relaxation in our DFT code, 5 runs (197 to 199 atoms): 492 to 4,874 s each on 16 vCPUs (AMD EPYC, Intel Xeon).", "HSE06 single point with a search for lower states in our DFT code, 2 runs (197 to 198 atoms): 51 to 58 s each on one H200.", "HSE06 relaxation in our DFT code (197 atoms): 27 s on one H200.", "HISS single point with a search for lower states in our DFT code (197 atoms): 76 s on one H200.", "HISS single point with a search for lower states in our DFT code, 2 runs (198 atoms): 85 to 92 s each on one H100.", "TASK single point with a search for lower states in our DFT code, 2 runs (197 to 198 atoms): 451 to 560 s each on 16 vCPUs (AMD EPYC).", "r²SCAN relaxation in our DFT code, 4 runs (198 atoms): 14 to 24 s each on one H100.", "r²SCAN single point with a search for lower states in our DFT code (198 atoms): 25 s on one H100.", "HSE06 relaxation in our DFT code, 2 runs (198 to 199 atoms): 23 to 29 s each on one H100.", "HSE06 single point with a search for lower states in our DFT code (198 atoms): 57 s on one H100.", "HSE06 single point with a search for lower states in our DFT code (199 atoms): 1,063 s on 32 vCPUs (AMD EPYC)."]}